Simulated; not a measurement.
{"fragment": "Ru(dmbd)(CO)3", "formula": "RuC9H10O3", "abbreviations": {"dmbd": "2,3-dimethylbutadiene, C6H10"}, "face": "CsCl-type RuSi(110)", "about": "Part of a network of reactions for the thermal atomic layer deposition of RuSi on itself. The slab was cut from the crystal at rev-vdW-DF2's lattice (a = 2.931 Å), and is 6.3 Å thick, with its lowest 50% of atoms held and Ru and Si outermost. In rev-vdW-DF2 it had the lowest surface energy of 8 endings of 5 low-index faces that aren't polar, each in its smallest cell, at chemical potentials midway between those of the film's equilibria with its two neighbouring solids. In rev-vdW-DF2's tests of this slab with Cl, CO and an adatom, a finer k-mesh than the energies' moved an energy of adsorption by up to 0.03 eV (1.5%), a wider cell (where the site was the same) by 0.02 eV (1.1%), and more held layers by 0.04 eV (2.2%), where the percentages are of those energies' mean size. The film is taken to be this form of the crystal, though it may grow in another, or be amorphous.", "method": "Plane-wave PAW DFT. rev-vdW-DF2 made the structures and vibrations, from starts that learned potentials proposed, and r²SCAN+rVV10, optB88-vdW and RPBE are single points on those structures. optB88-vdW is close kin to rev-vdW-DF2, so their agreement shows little, and RPBE has no dispersion, so it binds large fragments too weakly. A star marks what is adsorbed. Each fragment is alone in its cell on a clean face, where a film that grows is crowded and rough. Energies are electronic, with no zero-point energy unless they say so. The slab is Ru56Si56, with its lowest 56 atoms held, in a cell of 1.70 nm² by 27.5 Å, with a dipole correction. Its k-mesh is 2×2 shifted for structures and 3×3 for energies, which are extrapolated from a Gaussian smearing of 0.2 eV. Each energy had a search for lower electronic states. rev-vdW-DF2's also tested for a magnet, and the other methods have spin only where it found one. Free molecules and solids were relaxed in rev-vdW-DF2 too, in cells and meshes of their own, and each method has one cutoff for them and the slab. Atoms count as bonded within 1.22 times the sum of their covalent radii plus 0.1 Å, and hollows of different stacking aren't told apart. Wavenumbers are with the slab held still, so by the reduced mass the stretch of a bond to one of its atoms is too low, by up to about half where that atom is much the lighter.", "search": "The learned potential PET-MAD relaxed 112 starts, which were made by bringing the free molecule down onto the face, so a form that lies behind a barrier isn't among them. It then tried 96 changes to the lowest. Another learned potential relaxed 144 more starts. DFT relaxed 4 of the proposed structures. Its metal stayed off the slab. ", "known_errors": ["Against 9 binding energies of H, O and small molecules on Ru, Rh and Ir, derived from measurements, the mean absolute error was 0.33 eV (29% of the mean size) in rev-vdW-DF2, 0.49 (43%) in r²SCAN+rVV10, 0.33 (29%) in optB88-vdW and 0.29 (25%) in RPBE. In rev-vdW-DF2, all of them were too strong. RPBE's error is mostly that of NH₃ and two alkanes, which it binds too weakly or not at all. In rev-vdW-DF2, 7 differences between them of over 0.2 eV (0.61 on average) were 25% off, and 100% had the right sign. So rev-vdW-DF2 missed our pass mark (0.2 eV and 25%, with differences under 50% off and 85% right in sign). Trends between faces are barely tested. No measured case had a halogen, a precursor or a large ligand, or was on Mo or a compound.", "In all 26 whole reactions that were checked against tabulated enthalpies (of metal halides, carbonyls and RuO₄), all four methods put the way from the gaseous precursor to the film too far uphill, by a mean 1.6 to 1.9 eV a molecule (47% to 57% of the mean size). Their spread doesn't show this error, and how it's shared among the steps is unknown.", "A random 75 early fragments were searched again, about three times as hard and from another seed. In rev-vdW-DF2 that found a state over 0.1 eV lower (3% of a mean formation energy) in 6 of them, by at most 0.8 eV. The larger ones among them had had about 50 to 65 starts on PET-MAD, where later ones have 112."], "first_starts_that_became_something_else_on_PET-MAD": {"Ru(dmbd)(CO)2* + CO*": 1}, "adsorption_energy_eV": {"reaction": "Ru(dmbd)(CO)3(g) → Ru(dmbd)(CO)3*", "rev-vdW-DF2": -0.8, "r²SCAN+rVV10": -1.0, "optB88-vdW": -0.89, "RPBE": 0.55, "range": "1.55 eV, 191% of their mean size (0.20 eV without RPBE)", "signs": "differ, but only by RPBE's"}, "formation_energy_eV": {"reaction": "Ru(solid) + 9 CH4(g) + 3 H2O(g) → Ru(dmbd)(CO)3* + 16 H2(g)", "rev-vdW-DF2": 10.4, "r²SCAN+rVV10": 11.65, "optB88-vdW": 9.97, "RPBE": 12.74, "range": "2.77 eV, 25% of their mean size (1.68 eV without RPBE)", "signs": "agree"}, "desorption": {"about": "Whole, by detailed balance with an ideal gas, assuming that every collision sticks with no barrier, on 15 sites a nm². It may react sooner. The adsorbate's atoms vibrate harmonically on a rigid slab, with imaginary modes and those under 50 cm⁻¹ raised to that, which understates the entropy of what is loosely bound.", "°C": [200, 300, 400], "rev-vdW-DF2_zero_point_change_on_adsorbing_eV": -0.03, "free_energy_of_adsorption_at_10_Pa_eV": {"rev-vdW-DF2": [0.54, 0.82, 1.09], "r²SCAN+rVV10": [0.34, 0.62, 0.89], "optB88-vdW": [0.45, 0.73, 1.0]}, "log10_rate_constant_per_s": {"rev-vdW-DF2": [9.4, 10.8, 11.8], "r²SCAN+rVV10": [7.4, 9.1, 10.3], "optB88-vdW": [8.5, 10.0, 11.1], "range": [2.0, 1.7, 1.5]}, "unbound_at_this_structure_or_too_weakly_bound_for_a_rate_in": ["RPBE"]}, "in_rev-vdW-DF2": {"bonded": "no bond to the slab", "bonds_to_the_slab_Å": "none, and the nearest contact is 2.15 Å", "own_bonds_Å": {"Ru1–C2": 2.22, "Ru1–C5": 2.24, "C2–C5": 1.44, "C5–C6": 1.5, "Ru1–C10": 2.24, "C5–C10": 1.43, "Ru1–C11": 2.22, "C10–C11": 1.44, "C10–C14": 1.5, "Ru1–C18": 1.93, "C18–O19": 1.15, "Ru1–C20": 1.92, "C20–O21": 1.15, "Ru1–C22": 1.92, "C22–O23": 1.15}, "bader_charge_e": 0.05, "bader_charges_e": {"Ru1": 0.83, "C2": -0.21, "C5": -0.07, "C6": 0.03, "C10": -0.07, "C11": -0.21, "C14": 0.03, "C18": 0.95, "O19": -1.11, "C20": 0.94, "O21": -1.11, "C22": 0.94, "O23": -1.11}, "work_function_eV": {"clean": 5.13, "with_it": 4.74}, "largest_move_of_a_slab_atom_Å": 0.1, "wavenumbers_cm-1": "20 21 25 43 47 50 66 75 79 81 112 120 162 167 198 200 325 341 367 380 424 431 433 440 449 461 471 487 490 514 539 567 602 707 802 851 852 866 881 943 970 984 1009 1012 1158 1231 1290 1358 1362 1391 1397 1411 1418 1433 1443 1453 1985 1992 2050 2767 2787 2900 2902 2994 2996 3034 3040 3093 3094", "poses_and_their_eV_above_it_on_the_structures_mesh": [["no bond to the slab", 0.0], ["no bond to the slab", 0.14], ["no bond to the slab", 0.25]], "structure_Å": "Ru1 0.00 0.00 4.40; C2 -1.43 -0.37 2.74; H3 -0.74 -0.67 1.93; H4 -2.27 -1.05 2.88; C5 -1.59 0.99 3.18; C6 -2.93 1.49 3.65; H7 -3.43 2.03 2.82; H8 -3.58 0.65 3.92; H9 -2.86 2.18 4.50; C10 -0.43 1.83 3.18; C11 0.81 1.23 2.74; H12 0.86 0.47 1.92; H13 1.73 1.80 2.88; C14 -0.46 3.25 3.64; H15 0.55 3.60 3.91; H16 -0.82 3.89 2.82; H17 -1.13 3.41 4.50; C18 1.11 -1.57 4.22; O19 1.76 -2.50 4.09; C20 1.08 0.89 5.71; O21 1.73 1.46 6.47; C22 -1.19 -0.71 5.72; O23 -1.93 -1.12 6.50"}, "run_times": ["a search for a fragment's poses with the learned potential PET-MAD (135 atoms): 1,306 s on 16 vCPUs (AMD EPYC).", "relaxations with a learned potential, and not DFT (135 atoms): 37 s on one shared H100.", "rev-vdW-DF2 relaxation of a slab, 5 runs (112 to 135 atoms): 51 to 2,282 s each on 16 vCPUs (AMD EPYC, Intel Xeon).", "rev-vdW-DF2 single point on a slab, with a search for lower electronic states, 3 runs (112 to 135 atoms): 35 to 527 s each on 16 vCPUs (AMD EPYC).", "r²SCAN+rVV10 single point on a slab, with a search for lower electronic states, 2 runs (112 to 135 atoms): 278 to 280 s each on 16 vCPUs (AMD EPYC).", "optB88-vdW single point on a slab, with a search for lower electronic states, 2 runs (112 to 135 atoms): 97 to 100 s each on 16 vCPUs (AMD EPYC).", "RPBE single point on a slab, with a search for lower electronic states, 2 runs (112 to 135 atoms): 56 to 71 s each on 16 vCPUs (AMD EPYC).", "rev-vdW-DF2 force constants of an adsorbate by finite differences in the DFT code, 4 runs (135 atoms): 871 to 2,440 s each on 16 vCPUs (AMD EPYC, Intel Xeon)."]}